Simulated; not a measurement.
{"formula": "AgAuGa", "space_group": "P-6m2", "property": "Mössbauer parameters", "of": {"nucleus": "197Au"}, "method": {"name": "r²SCAN", "program": "dft", "known_error": "Those of linear gold(I) were 11 to 38% too small, and those of square-planar gold(III) up to 1.9 mm/s off, most of all where the measured one is near zero."}, "notes": ["Spin–orbit coupling is left out, which can move the gradients at and beside Au. In our tests it moved some heavy elements' by next to nothing, and Bi's in Bi₂Se₃ by over half."], "values": {"sites": {"Au": {"isomer_shift_mm_per_s": null, "quadrupole_splitting_mm_per_s": 0.36, "Vzz_1e21_V_per_m2": 3.36, "asymmetry": 0, "Vzz_axis": "along c"}}}, "structure": {"cell": {"a": 4.492, "c": 2.952}, "sites": [["Ag", "1a", 0, 0, 0], ["Au", "1d", "1/3", "2/3", 0.5], ["Ga", "1f", "2/3", "1/3", 0.5]], "relaxed_in": "r²SCAN", "starting_structure": "a calculated one from the Alexandria database"}, "ground_state": {"method": "r²SCAN", "program": "dft", "energy_above_hull_meV_per_atom": 54, "magnetic_order": "none"}, "notes_on_the_results": {"notes": ["The parameters are for atoms at rest. Velocities are for the γ ray of 77.3 keV. The splitting has the sign of eQVzz, for the ground level's tabulated quadrupole moment Q of +547 mb (Stone, IAEA, INDC(NDS)-0833, 2021).", "At Au the isomer shift comes out as +1.91 mm/s.", "By Löwdin's projections in the DFT code, Au's d orbitals hold 9.67 electrons, and dxy + dx²−y² − (dxz + dyz)/2 − dz² is −0.08, with z along the axis of Vzz. These counts move charge from anions to cations, so they compare only between sites with like neighbours, and to about 0.03 electron. A positive imbalance makes Vzz more positive, but uneven p orbitals, which aren't counted, often outweigh it.", "The isomer shift is against a source in Pt, from the density at the nucleus by a straight line that is fitted to the measured shifts of 12 sites. It misses those by nearly a fifth of their range, so the shift isn't given as a value."]}, "run_times": {"this_property": ["r²SCAN single point with electric field gradients (3 atoms, 23,750 k-points): 2.1 min on 4 vCPUs (Intel Xeon).", "r²SCAN single point with electric field gradients on a coarser k-mesh as a check (3 atoms, 9,072 k-points): 38 s on 4 vCPUs (Intel Xeon).", "r²SCAN single point (3 atoms, 4,950 k-points): 26 s on 4 vCPUs (AMD EPYC).", "Together these used 13 vCPU-minutes."]}}